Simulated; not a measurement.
{"formula": "Hf2Ir2Au", "space_group": "P4/mbm", "property": "plasma frequency and Fermi velocity", "method": {"name": "r²SCAN", "program": "The DFT code and BoltzTraP2 26.3.1", "known_error": "In our tests on 28 metals, its plasma frequencies missed the measured ones by 13% in the median and were mostly too high, most of all in the magnets Fe and FeSn, at 1.7 and 2.6 times the measured."}, "notes": ["BoltzTraP2 interpolated the bands from 1890 irreducible k-points. The sums over the Fermi surface are at 300 K, without spin–orbit coupling. The plasma frequency is Drude's, unscreened. All electrons are taken to have one mean free path λ, which isn't calculated. Correlations that make electrons heavier are left out."], "structure": {"cell": {"a": 7.596, "c": 3.122}, "sites": [["Hf", "4g", 0.1607, 0.6607, 0], ["Ir", "4h", 0.3633, 0.8633, 0.5], ["Au", "2b", 0, 0, 0.5]], "relaxed_in": "r²SCAN", "starting_structure": "a calculated one from the Alexandria database"}, "values": {"plasma_frequency_eV": 4.08, "rms_fermi_velocity_1e5_m_per_s": 4.66, "resistivity_times_mean_free_path_1e-16_ohm_m2": 15.2, "lowest_plasma_frequency_eV": 3.63, "highest_plasma_frequency_eV": 4.29, "resistivity_times_mean_free_path_along_best_axis_1e-16_ohm_m2": 14.0, "resistivity_times_mean_free_path_along_worst_axis_1e-16_ohm_m2": 18.5}, "ground_state": {"method": "r²SCAN", "program": "dft", "energy_above_hull_meV_per_atom": 75, "magnetic_order": "none"}, "notes_on_the_results": {"notes": ["The plasma frequency is 4.29 eV in the ab plane and 3.63 along c, with a root mean square of 4.08. On their own k-mesh, these sums have 0.53 states per eV and atom at the Fermi level.", "The resistivity times λ is 14.0 × 10⁻¹⁶ Ω m² in the ab plane and 18.5 along c, with a harmonic mean of 15.2."]}, "run_times": {"this_property": ["r²SCAN single point with band energies (10 atoms, 252 k-points, bands at 54 k-points): 43 s on 4 vCPUs (Intel Xeon).", "r²SCAN single point with band energies, 9 runs (10 atoms, 252 k-points): from 16 s (bands at 128 k-points) to 35 s (bands at 945 k-points) on 16 vCPUs, summing to 3.6 min.", "BoltzTraP2, band interpolation and Boltzmann transport, 5 runs (10 atoms): from 7 s (8 bands, 300 irreducible k-points) to 27 s (8 bands, 1,890 irreducible k-points) on 4 vCPUs (AMD EPYC), summing to 61 s.", "Together these used 65 vCPU-minutes."]}}